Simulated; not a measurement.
{"title": "Al dissolved in hexagonal NbN", "series": ["Al in conducting nitrides, between the sites", "Al in conducting nitrides, on a metal's site", "Al in conducting nitrides, on a non-metal's site", "Guests in hexagonal NbN, between the sites", "Guests in hexagonal NbN, on the N site", "Guests in hexagonal NbN, on the Nb site"], "method": "Plane-wave PAW DFT in our DFT code, in a neutral periodic cell of the ideal crystal, of fixed size, at 0 K, with no zero-point energy or spin–orbit coupling. The learned potentials PET-MAD-S 1.6 and PET-OMat-S 1.0 proposed starting structures, and give none of the values. r²SCAN relaxed them with quicker settings: a 2×2×2 k-mesh, a smearing of 0.2 eV, coarser grids, larger cores for a host's late metals, and plane waves that fade out around 390 eV. r²SCAN's energies are single points at those structures, on a 6×6×6 mesh (interpolated from a coarser one) with that cutoff at 510 eV and a search for lower electronic and magnetic states, and are extrapolated from a smearing of 0.1 eV to none. PBEsol, RPBE and optB86b-vdW gave single points on the coarse mesh, with spin only where r²SCAN has moments and with those structures stretched to each one's own lattice, and take r²SCAN's correction for the mesh.", "definitions": "A solution energy is that of putting one guest atom in the crystal, and is positive where that costs energy. The guest comes from face-centred cubic Al. A removed host atom goes to a reservoir at either of two limits. Each is where the host meets that pure element (body-centred cubic Nb; N₂ gas) or, if that comes first, where the other element's vacancies cost nothing. Each method has its own limits, which are named as in r²SCAN. These are outer bounds, which ignore antisites, the host's other compounds and any that the guest would form. A relaxation volume is by how much the defect would swell the crystal at a fixed shape (which the bulk modulus also assumes), from the cell's pressure. The strain energy is roughly what that swelling would take off the solution energy, and hasn't been taken off. A route's highest saddle includes the making of any vacancy, and so is its activation energy in equilibrium, along its easiest direction. Routes and sites that aren't listed aren't compared, and may be lower.", "known_errors": "These solution energies haven't been checked against measurements. Interstitials' barriers in compounds haven't been checked against measurements. In compounds, activation energies were on average 51% off the measured ones, and 9 of 10 were too high. That misses our mark for the values. In tests, a final mesh 1.6 times as dense moved 9 solution energies by 0.03 eV on average (0.9% of their size, and 0.06 eV at most). Cells of twice the size moved 15 solution energies by 0.05 eV on average (1.4% of their size, and 0.19 eV at most). VASP in our DFT code's place moved 9 solution energies by 0.01 eV on average (0.3% of their size, and 0.03 eV at most).", "doubts": ["Some of these results are doubtful; see the notes after them."], "host": {"name": "hexagonal NbN", "structure": "WC type", "space_group": "P-6m2 (187)", "r²SCAN lattice constants, Å": [2.953, 2.953, 2.876], "r²SCAN bulk modulus, GPa": 332, "supercell": "128 sites, at least 11.5 Å from their images", "formation energy, eV per atom": {"r²SCAN": -1.33, "PBEsol": -1.33, "RPBE": -0.95, "optB86b-vdW": -1.34}, "r²SCAN mean Bader charges, e": {"Nb": 1.59, "N": -1.59}, "r²SCAN chemical potentials, in eV from the pure elements'": {"Nb-rich": {"Nb": 0.0, "N": -2.66}, "N-rich": {"Nb": -2.66, "N": 0.0}}}, "sites": {"on the Nb site": {"solution energy, eV": {"against pure Nb": {"r²SCAN": 2.76, "PBEsol": 2.47, "RPBE": 2.4, "optB86b-vdW": 2.49}, "Nb-rich": {"r²SCAN": 2.76, "PBEsol": 2.47, "RPBE": 2.4, "optB86b-vdW": 2.49}, "N-rich": {"r²SCAN": 0.1, "PBEsol": -0.19, "RPBE": 0.49, "optB86b-vdW": -0.18}}, "agreement": "r²SCAN, PBEsol, RPBE and optB86b-vdW put its value against pure Nb from 2.40 to 2.76 eV, a spread of 13% of r²SCAN's value.", "in r²SCAN": {"guest's nearest atoms' distances, Å": {"N": [2.22, 2.22, 2.23, 2.23, 2.23, 2.23], "Nb": [2.86, 2.86]}, "guest's Bader charge, e": 2.33, "guest's Bader volume, Å³": 4.5, "guest's moment, μB": 0.0, "relaxation volume, Å³": -2.9, "those distances in the perfect crystal, Å": {"N": [2.23, 2.23, 2.23, 2.23, 2.23, 2.23], "Nb": [2.88, 2.88]}, "guest's distance from the site, Å": 0.0, "largest move of a host atom, Å": 0.03, "strain energy of the fixed cell, eV": 0.01, "atoms around the guest (x y z from it, Å)": "N 1.45 -0.84 1.46; N 1.45 -0.84 -1.46; N 0.00 1.68 1.46; N 0.00 1.68 -1.46; N -1.46 -0.84 1.46; N -1.46 -0.84 -1.46; Nb 0.00 0.00 2.86; Nb 0.00 0.00 -2.86; Nb 2.93 0.00 0.00; Nb 1.46 -2.54 0.00; Nb 1.47 2.54 0.00; Nb -1.47 -2.54 0.00; Nb -1.47 2.54 0.00; Nb -2.94 0.00 0.00"}}, "on the N site": {"solution energy, eV": {"against pure N": {"r²SCAN": 9.1, "PBEsol": 8.84, "RPBE": 7.89, "optB86b-vdW": 8.72}, "Nb-rich": {"r²SCAN": 6.44, "PBEsol": 6.18, "RPBE": 5.98, "optB86b-vdW": 6.05}, "N-rich": {"r²SCAN": 9.1, "PBEsol": 8.84, "RPBE": 7.89, "optB86b-vdW": 8.72}}, "agreement": "r²SCAN, PBEsol, RPBE and optB86b-vdW put its value against pure N from 7.89 to 9.10 eV, a spread of 13% of r²SCAN's value.", "in r²SCAN": {"guest's nearest atoms' distances, Å": {"Nb": [2.37, 2.37, 2.37, 2.37, 2.37, 2.37], "N": [2.93, 2.93, 2.99, 2.99, 3.0, 3.0, 3.0, 3.0]}, "guest's Bader charge, e": 1.42, "guest's Bader volume, Å³": 6.4, "guest's moment, μB": 0.0, "relaxation volume, Å³": 12.8, "those distances in the perfect crystal, Å": {"Nb": [2.23, 2.23, 2.23, 2.23, 2.23, 2.23], "N": [2.88, 2.88]}, "guest's distance from the site, Å": 0.0, "largest move of a host atom, Å": 0.14, "strain energy of the fixed cell, eV": 0.12, "atoms around the guest (x y z from it, Å)": "Nb 0.00 -1.83 1.50; Nb 0.00 -1.83 -1.50; Nb 1.59 0.92 -1.50; Nb 1.59 0.92 1.50; Nb -1.59 0.92 1.50; Nb -1.59 0.92 -1.50; N 0.00 0.00 2.93; N 0.00 0.00 -2.93; N 1.48 -2.60 0.00; N 2.99 0.02 0.00; N -1.48 -2.60 0.00; N 1.51 2.59 0.00; N -3.00 0.02 0.00; N -1.51 2.59 0.00"}}, "added, as an interstitial": {"solution energy, eV": {"r²SCAN": 7.7, "PBEsol": 7.83, "RPBE": 7.53, "optB86b-vdW": 7.62}, "agreement": "r²SCAN, PBEsol, RPBE and optB86b-vdW put it from 7.53 to 7.83 eV, a spread of 4% of r²SCAN's value.", "in r²SCAN": {"form": "The guest lies off the sites, 1.7 Å from the nearest.", "guest's nearest atoms' distances, Å": {"N": [1.8, 1.8, 1.8]}, "guest's Bader charge, e": 1.66, "guest's Bader volume, Å³": 5.2, "guest's moment, μB": 0.0, "relaxation volume, Å³": 15.4, "atoms around the guest (x y z from it, Å)": "N -1.56 0.90 0.00; N 1.56 0.90 0.00; N 0.00 -1.80 0.00; Nb 0.00 1.83 1.53; Nb -1.58 -0.91 1.53; Nb 1.58 -0.91 1.53; Nb 0.00 1.83 -1.53; Nb -1.58 -0.91 -1.53; Nb 1.58 -0.91 -1.53; N -1.49 0.86 2.90; N 1.49 0.86 2.90; N 0.00 -1.73 2.90; N -1.49 0.86 -2.91; N 1.49 0.86 -2.91; N 0.00 -1.73 -2.91; N 0.00 3.43 0.00; N -2.97 -1.71 0.00; N 2.97 -1.71 0.00", "strain energy of the fixed cell, eV": 0.18}}}, "compared": {"Nb-rich": {"lowest of these sites": {"r²SCAN": "Nb site", "PBEsol": "Nb site", "RPBE": "Nb site", "optB86b-vdW": "Nb site"}, "each route's highest saddle over the guest on its lowest site, eV": {"as an interstitial": {"r²SCAN": 8.07, "PBEsol": 8.38, "RPBE": 7.83, "optB86b-vdW": 8.09}, "by Nb vacancies": {"r²SCAN": 5.69, "PBEsol": 6.07, "RPBE": 5.13, "optB86b-vdW": 5.98}, "by N vacancies": {"r²SCAN": 8.59, "PBEsol": 8.3, "RPBE": 7.94, "optB86b-vdW": 8.18}}, "lowest of these routes": {"r²SCAN": "by Nb vacancies", "PBEsol": "by Nb vacancies", "RPBE": "by Nb vacancies", "optB86b-vdW": "by Nb vacancies"}}, "N-rich": {"lowest of these sites": {"r²SCAN": "Nb site", "PBEsol": "Nb site", "RPBE": "Nb site", "optB86b-vdW": "Nb site"}, "each route's highest saddle over the guest on its lowest site, eV": {"as an interstitial": {"r²SCAN": 10.73, "PBEsol": 11.04, "RPBE": 9.74, "optB86b-vdW": 10.76}, "by Nb vacancies": {"r²SCAN": 3.03, "PBEsol": 3.41, "RPBE": 3.22, "optB86b-vdW": 3.31}, "by N vacancies": {"r²SCAN": 16.56, "PBEsol": 16.29, "RPBE": 13.67, "optB86b-vdW": 16.19}}, "lowest of these routes": {"r²SCAN": "by Nb vacancies", "PBEsol": "by Nb vacancies", "RPBE": "by Nb vacancies", "optB86b-vdW": "by Nb vacancies"}}}, "notes_on_the_results": {"doubts": ["The route by N vacancies has doubts, which its own record lists."]}, "run_times": ["r²SCAN relaxation of the perfect supercell, in our DFT code (128 atoms): 78 s on 16 vCPUs (AMD EPYC).", "r²SCAN single points at the full cutoff, on the fine mesh with a search for lower electronic states, and on the coarse mesh, in our DFT code, 7 runs (128 to 129 atoms): 542 to 2,193 s each on 16 vCPUs (AMD EPYC, Intel Xeon).", "single points in PBEsol, RPBE, optB86b-vdW, in our DFT code, 4 runs (128 to 129 atoms): 111 to 903 s each on 8 vCPUs (AMD EPYC).", "relaxations of a reference crystal or molecule in each functional, in our DFT code, 8 runs (1 to 2 atoms): 6 to 23 s each on 8 vCPUs (AMD EPYC, Intel Xeon).", "a search for single sites' forms with the learned potential PET-OMat-S 1.0, which only proposes structures, 2 runs (128 atoms): 85 to 100 s each on 4 vCPUs (AMD EPYC).", "r²SCAN relaxations of one site, in our DFT code, 2 runs (128 atoms): 108 to 109 s each on 8 vCPUs (AMD EPYC).", "a search for forms and paths with the learned potential PET-OMat-S 1.0, which only proposes structures (129 atoms): 1,087 s on 8 vCPUs (Intel Xeon).", "a stretch of the search for the lowest path, which is many r²SCAN relaxations and elastic bands, in our DFT code, 4 runs (129 atoms): 2,690 to 3,052 s each on 16 vCPUs (AMD EPYC, Intel Xeon).", "single points in HSE06, in our DFT code (129 atoms): 47 s on one H200."]}